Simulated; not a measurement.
{"formula": "TiBr2", "space_group": "P-3m1", "property": "orbital make-up of the electronic states", "method": {"name": "r²SCAN+U+rVV10 (U = 1.4 eV on Ti), with Löwdin's projections of the states", "program": "our DFT code", "known_error": "In our tests on eleven compounds of Cr to Ni, VASP's U, which acts on other orbitals than our DFT code's, gave the d states 1 to 9 points more of the valence edge, in one made the lowest empty state another band's, and moved the d states' centre up by up to 0.4 eV and the anion's p down by up to 0.6 in the five where those were compared, while another choice of orbitals often changes a share by 10 to 60% of itself."}, "notes": ["Our DFT code projects the states on free atoms' orbitals, made orthogonal by Löwdin's method, and our own script averages over energy, so counts and shares are approximate.", "A shell's centre is the mean energy of the middle 80% of its filled states, over all its element's atoms, and its marks are the means around their 10% and 90% points. Its count includes its share of the bonds, so a formally empty shell has one too.", "Energies are from the valence-band top, and states are counted down to −17 eV. A shell may have gaps between its marks, so its centre is a mean and needn't be a level. Weight in a distant band can pull a mark far out, and the centre too.", "The U lowers the filled states of the shell that it acts on and raises the empty ones, so these figures depend on its size.", "The shares of the highest filled and the lowest empty state are means over any states that are degenerate with them. Those within 0.3 eV can differ, since a flatter band nearby can outweigh that state.", "The rest of the states lies in shells that aren't named, such as most elements' outer s, or in no orbital, as between the atoms. Most metals' empty p shells aren't projected on, so their neighbours' counts and shares take in part of that weight.", "These states are calculated without spin–orbit coupling, which would split Br 4p.", "The remaining notes are on the crystal's structure and ground state.", "In our tests on five chlorides and bromides, the gap in r²SCAN with a U was up to 1.5 eV too narrow.", "r²SCAN+U+rVV10 can choose the wrong magnetic order, or give one to a crystal that really has none."], "caution": "The crystal's structure or ground state is in some doubt; see the notes after the results.", "structure": {"cell": {"a": 3.894, "c": 6.214}, "sites": [["Ti", "1a", 0, 0, 0], ["Br", "2d", "1/3", "2/3", 0.2443]], "relaxed_in": "r²SCAN+U+rVV10 (U = 1.4 eV on Ti)", "starting_structure": "a calculated one from the Materials Project"}, "values": {"filled_shells": {"Ti 3d": {"electrons_per_atom": 2.7, "centre_eV": -1.19, "lower_mark_eV": -4.9, "upper_mark_eV": 0.0}, "Br 4p": {"electrons_per_atom": 5.5, "centre_eV": -3.81, "lower_mark_eV": -5.1, "upper_mark_eV": -2.8}}, "shares_within_0.3_eV_of_the_valence_band_top_percent": {"Ti 3d": 88, "Br 4p": 10, "the rest": 1}, "shares_within_0.3_eV_of_the_conduction_band_bottom_percent": {"Ti 3d": 93, "Br 4p": 4, "the rest": 3}, "shares_of_the_highest_filled_state_percent": {"Ti 3d": 87, "Br 4p": 12, "the rest": 1}, "shares_of_the_lowest_empty_state_percent": {"Ti 3d": 90, "Br 4p": 3, "the rest": 7}}, "ground_state": {"method": "r²SCAN+U+rVV10", "program": "our DFT code", "energy_above_hull_meV_per_atom": 0, "magnetic_order": "antiferromagnetic"}, "notes_on_the_results": {"notes": ["The remaining notes are on the crystal's structure and ground state.", "In its magnetic order, a distortion strains the crystal by up to 0.4%, which is averaged out in the structure that is given.", "The electrons with a U may settle in several states, and this is the lowest that a search found in this cell."]}, "run_times": {"this_property": ["Our DFT code, r²SCAN+U+rVV10 single point with density of states (6 atoms, 245 k-points, 2,250-point k-mesh for the density of states, spin-polarised): 28 s on 16 vCPUs (AMD EPYC)."]}}